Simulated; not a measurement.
{"formula": "GeSiSe3", "space_group": "C2/m", "property": "point defect", "of": {"defect": "As on Ge's site"}, "method": {"name": "r²SCAN+rVV10 supercell at one k-point, searched from several starting structures in PBEsol, corrected for its size, and set against HSE06's band edges", "program": "VASP 6.6.1, with our DFT code for the band edges and the permittivity, and pydefect 0.10.1 for the correction"}, "notes": ["Charges from +1 to −1 were calculated, in a supercell of 50 atoms whose images lie 10.9 Å apart. There, at one mean-value k-point, away from Γ, VASP relaxed eleven defect structures with PBEsol, and then, with r²SCAN+rVV10, the best at each charge that the defect held. A relaxation stops, often at its first step in the second functional, once it is predicted to gain under 4 meV more in the first or 8 meV in the second, and that gain is counted. One that runs out of steps may have up to 50 meV left. The size correction (after Kumagai and Oba) uses a static permittivity of 7.3 to 11.8 by axis.", "Only the nearest neighbours are listed, so longer bonds may be left out."], "caution": "Some of these results are doubtful; see the notes after them.", "values": {"host_band_gap_eV": 1.54, "stable_charges": [1, -1], "transition_levels": [{"charges": "+1/-1", "above_valence_band_eV": 0.77, "below_conduction_band_eV": 0.78}], "formation_energy_with_fermi_level_at_valence_band_top_eV": {"+1": 0.32, "-1": 1.85}, "formation_energy_with_fermi_level_in_mid_gap_eV": 1.08, "growth_for_these_energies": {"favours_the_defect": "most", "chemical_potentials_from_elements_at_0_K_eV": {"As": -0.13, "Ge": -0.07}, "in_equilibrium_with": ["the phases into which the crystal would decompose, in its place", "solid GeSe from Alexandria", "solid GeSe₂ from the Materials Project", "solid GeAsSe from the Materials Project"]}}, "structure": {"cell": {"a": 11.943, "b": 3.627, "c": 11.646, "beta": 91.08}, "sites": [["Ge", "4i", 0.101, 0, 0.1245], ["Si", "4i", 0.3911, 0, 0.296], ["Se", "4i", 0.1478, 0, 0.5868], ["Se", "4i", 0.312, 0, 0.1205], ["Se", "4i", 0.4155, 0, 0.7193]], "relaxed_in": "r²SCAN+rVV10", "starting_structure": "a calculated one from the Alexandria database"}, "ground_state": {"method": "r²SCAN+rVV10", "program": "our DFT code", "energy_above_hull_meV_per_atom": 63, "magnetic_order": "none"}, "notes_on_the_results": {"notes": ["Aligned by the mean electrostatic potential, HSE06's valence-band top lies 0.28 eV below r²SCAN+rVV10's, and its conduction-band bottom 0.21 eV above r²SCAN+rVV10's, whose gap is 1.05 eV with the supercell's settings. Unless it is said below, a deep level stays put while those edges move, so its depth changes by that edge's shift.", "The level (+1/−1) takes more than one electron at once (negative U), and there the charge 0 lies 0.66 eV higher by a hydrogen-like estimate.", "At a charge of +1, it has 3 Se at 2.41 to 2.47 Å, where Ge had 3 Se at 2.52 to 2.58 Å. At a charge of −1, it has 3 Se at 2.48 to 2.97 Å and 1 Ge at 2.79 Å, where Ge had 3 Se at 2.52 to 2.58 Å (of which 2 Se are now 3.20 to 3.32 Å away), and lies 1.3 Å off the site, and one Ge atom has moved 0.8 Å off its site.", "These energies put the crystal 63 meV per atom above its competing phases of other formulas, so it is taken as level with them, which narrows the chemical potentials' range or fixes them.", "At a charge of −1 at least one starting structure didn't settle, or rearranged the whole cell, and is left out.", "No growth is in equilibrium with so unstable a crystal. Its own atoms' chemical potentials are on average 0.06 eV higher than those that are used, and one element's may be many times that, which would shift the formation energies, but not the levels.", "The remaining notes are on the crystal's structure and ground state.", "At its size, the gap in r²SCAN+rVV10 is typically 20 to 40% too narrow, by our tests, and can be under half the real one."], "on_the_method": {"known_error": "Twenty donors' levels were 0.15 eV from measured ones on average, but the seven deeper than 0.1 eV were 0.4 off and the worst 1.4; formation energies were 0.5 eV off for Schottky and Frenkel pairs, nearly all in halides, and a like calculation of neutral oxygen vacancies was 0.8 eV off."}}, "run_times": {"this_property": ["Our DFT code, r²SCAN single point, 2 runs (10 atoms): 9 s (48 k-points) and 18 s (160 k-points) on 4 vCPUs (Intel Xeon 6975P-C).", "Our DFT code, r²SCAN single point with band energies, 3 runs (10 atoms, 48 k-points): from 9 s (bands at 10 k-points) to 17 s (bands at 31 k-points) on 4 vCPUs (Intel Xeon), summing to 42 s.", "Our DFT code, HSE06 single point with band energies (10 atoms, 96 k-points, bands at 2 k-points): 35 min on 16 vCPUs (AMD EPYC).", "Our DFT code, r²SCAN single point with band energies (10 atoms, 96 k-points, bands at 4 k-points): 15 s on 4 vCPUs (AMD EPYC).", "Our DFT code, r²SCAN DFPT Γ-point phonons, permittivity and Born charges with their ground state (10 atoms, 96 k-points, 324-point k-mesh for the density and further k-points of its own for the field's response): 1.9 min on 16 vCPUs (AMD EPYC).", "pydefect, finite-size charge corrections, 10 runs: 2 to 3 s each on 4 vCPUs (AMD EPYC), summing to 24 s.", "Its runs, timed or not, include those on the perfect crystal, and any on an element, but not those behind its hull of competing phases."]}}